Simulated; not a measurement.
{"formula": "Li2FeTiO4", "space_group": "Cc", "property": "effective masses", "method": {"name": "r²SCAN+U without spin–orbit coupling or phonons, as the bare bands' conductivity masses, averaged over each edge's carriers at 300 K", "program": "The DFT code and BoltzTraP2 26.3.1"}, "notes": ["A carrier's mass is the harmonic mean over directions.", "The distance to the next band is the least at one k-point, among the states within 0.1 eV of the edge.", "The moments are held in their order, which a real crystal may have lost at 300 K. Another order, even of nearly the same energy, can halve or double a heavy mass.", "Values are capped at 50 mₑ. A heavier mass is only rough, and the interpolation's noise can make it far too light.", "These masses can depend strongly on the U, and with the same U two codes differed by a quarter in one of our tests. Real carriers in such a crystal may hop as small polarons, which are left out.", "The remaining notes are on the crystal's structure and ground state.", "In our tests on oxides, the gap in r²SCAN with a U missed measured ones by 0.5 eV on average, and was about as often too wide as too narrow.", "r²SCAN+U can choose the wrong magnetic order, or give one to a crystal that really has none."], "caution": "Some of these results are doubtful; see the notes after them.", "values": {"electron_mass_mₑ": 1.7, "electron_masses_by_direction_mₑ": {"along a": 1.1, "along b": 1.3, "along c": "over 50"}, "electron_density_of_states_mass_mₑ": 3.8, "effective_density_of_conduction_states_at_300_K_per_cm3": 1.8e+20, "distance_to_the_next_conduction_band_of_its_spin_eV": 0.0, "hole_mass_mₑ": 28, "hole_masses_by_direction_mₑ": {"at 14° from the normal to the bc plane": 17, "at 14° from c": 38, "along b": 48}, "hole_density_of_states_mass_mₑ": 15, "effective_density_of_valence_states_at_300_K_per_cm3": 1.4e+21, "distance_to_the_next_valence_band_of_its_spin_eV": 0.0}, "structure": {"cell": {"a": 5.768, "b": 5.759, "c": 8.819, "beta": 90.1}, "sites": [["Li", "4a", 0, 0.0025, 0], ["Li", "4a", 0.2445, 0.2535, 0.2857], ["Fe", "4a", 0.0022, 0.4966, 0.5078], ["Ti", "4a", 0.2283, 0.236, 0.7433], ["O", "4a", 0.0004, 0.4984, 0.751], ["O", "4a", 0.0062, 0.0069, 0.7452], ["O", "4a", 0.2559, 0.2503, 0.5226], ["O", "4a", 0.2553, 0.2526, 0.9631]], "relaxed_in": "r²SCAN+U (U = 2.5 eV on Fe and 1.4 eV on Ti)", "starting_structure": "a calculated one from the Materials Project"}, "ground_state": {"method": "r²SCAN+U", "program": "dft", "energy_above_hull_meV_per_atom": 47, "magnetic_order": "antiferromagnetic"}, "notes_on_the_results": {"notes": ["Electrons: 1.05 mₑ along a, 1.27 along b and 170 along c, with a harmonic mean of 1.72. Their density-of-states mass, with all bands and valleys, is 3.78 mₑ. At the edge's own wavevector, the next band of its spin lies 0.03 eV higher. Among the states within 0.1 eV of the edge, that vertical distance falls to zero.", "The magnetic cell is twice as large as the crystal's primitive cell. That folds the bands, so the next band can be the same one, brought from another wavevector.", "The remaining notes are on the crystal's structure and ground state.", "Another structure of this formula, one from the Materials Project in space group Cm, lies 8 meV per atom below the crystal.", "The lowest calculated mixture of competing phases rests on the fitted energy of Fe, with which that metal's compounds are usually off by 0.1 eV for each of its atoms, and seldom by over 0.3. Alloys and other metal-rich compounds of Fe are left out in r²SCAN+U, and one of them might lower the mixture."], "on_the_method": {"known_error": "We have no test on magnets or on bands as narrow as its holes', whose masses depend strongly on the functional and the U, and whose real carriers often hop as small polarons."}}, "run_times": {"this_property": ["r²SCAN+U single point with band energies, 5 runs (32 atoms, 150 k-points, spin-polarised): from 84 s (bands at 63 k-points) to 5.9 min (bands at 320 k-points) on 16 vCPUs (Intel Xeon), summing to 16 min.", "BoltzTraP2, band interpolation and Boltzmann transport (32 atoms, 8 bands, 514 irreducible k-points): 5 s on 4 vCPUs (AMD EPYC).", "Together these used 4.3 vCPU-hours."]}}